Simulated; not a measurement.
{"formula": "CdZnAsBr", "space_group": "R3m", "property": "electric field gradients and quadrupole couplings", "method": {"name": "r²SCAN+rVV10", "program": "dft", "known_error": "In our tests on 74 crystals, 83 quadrupole couplings of various elements lay typically 10% from the measured ones, and within 25% four times in five, though small ones can be far off."}, "notes": ["The gradients are for atoms at rest. Vzz is the tensor's principal value of largest size. A coupling is the size of eQVzz/h, for the isotope's tabulated quadrupole moment Q (Stone, IAEA, INDC(NDS)-0833, 2021)."], "caution": "Some of these results are doubtful; see the notes after them.", "structure": {"cell": {"a": 4.151, "c": 21.685}, "sites": [["Cd", "3a", 0, 0, 0], ["Zn", "3a", 0, 0, 0.4533], ["As", "3a", 0, 0, 0.1165], ["Br", "3a", 0, 0, 0.5996]], "relaxed_in": "r²SCAN+rVV10", "starting_structure": "a calculated one from the Alexandria database"}, "values": {"sites": {"Cd": {"Vzz_1e21_V_per_m2": -13.4, "asymmetry": 0.0}, "Zn": {"Vzz_1e21_V_per_m2": 15.1, "asymmetry": 0.0, "isotope": "67Zn", "quadrupole_coupling_size_MHz": 44.5, "highest_NQR_line_MHz": 13.3}, "As": {"Vzz_1e21_V_per_m2": 16.1, "asymmetry": 0.0, "isotope": "75As", "quadrupole_coupling_size_MHz": 121, "highest_NQR_line_MHz": 60.6}, "Br": {"Vzz_1e21_V_per_m2": -4.59, "asymmetry": 0.0, "Vzz_axis": "along c", "isotope": "79Br", "quadrupole_coupling_size_MHz": 34.3, "highest_NQR_line_MHz": 17.1}}}, "ground_state": {"method": "r²SCAN+rVV10", "program": "dft", "energy_above_hull_meV_per_atom": 61, "magnetic_order": "none"}, "notes_on_the_results": {"notes": ["By Löwdin's projections, Br's p orbital along the axis of Vzz holds 1.90 electrons, and the two across it 1.87 each on average. These counts move charge from anions to cations, so they compare only between sites with like neighbours, and to about 0.03 electron. In our tests an imbalance of under 0.2 electron followed the gradient poorly.", "At Cd, Zn and As, a coarser mesh of k-points may change the gradient by up to a quarter, or by 0.04 × 10²¹ V/m² where it is small.", "The remaining notes are on the crystal's structure and ground state.", "The crystal's strongest bonds, judged by their lengths, formed layers before its relaxation, and now form a three-dimensional network.", "The ground state's bands, in r²SCAN+rVV10, touch or overlap only slightly, and that functional can close a real gap."]}, "run_times": {"this_property": ["r²SCAN+rVV10 single point with electric field gradients, 2 runs (4 atoms): 20 s (4,000 k-points) and 34 s (10,800 k-points) on 16 vCPUs (Intel Xeon).", "r²SCAN+rVV10 single point (4 atoms, 2,048 k-points): 73 s on 4 vCPUs (Intel Xeon).", "Together these used 19 vCPU-minutes."]}}